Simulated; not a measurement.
{"formula": "Hf2AuAl2", "space_group": "C2/m", "property": "electric field gradients and quadrupole couplings", "method": {"name": "r²SCAN", "program": "dft", "known_error": "These runs use's own PAW data, which differ from the ground state's."}, "notes": ["The gradients are for atoms at rest. Vzz is the tensor's principal value of largest size. A coupling is the size of eQVzz/h, for the isotope's tabulated quadrupole moment Q (Stone, IAEA, INDC(NDS)-0833, 2021). A site's number counts its element's sites in the structure's order.", "Spin–orbit coupling is left out, which can move the gradients at and beside Hf and Au. In our tests it moved some heavy elements' by next to nothing, and Bi's in Bi₂Se₃ by over half."], "values": {"sites": {"Hf1": {"Vzz_1e21_V_per_m2": -13.3, "asymmetry": 0.03, "isotope": "177Hf", "quadrupole_coupling_size_MHz": 1087, "highest_NQR_line_MHz": 233}, "Hf2": {"Vzz_1e21_V_per_m2": 13.8, "asymmetry": 0.52, "isotope": "177Hf", "quadrupole_coupling_size_MHz": 1124, "highest_NQR_line_MHz": 234}, "Au": {"Vzz_1e21_V_per_m2": 17.4, "asymmetry": 0.18, "Vzz_axis": "at 73° to its shortest bond (to Al)", "isotope": "197Au", "quadrupole_coupling_size_MHz": 230, "highest_NQR_line_MHz": 116}, "Al1": {"Vzz_1e21_V_per_m2": 1.6, "asymmetry": 0.51, "isotope": "27Al", "quadrupole_coupling_size_MHz": 5.67, "highest_NQR_line_MHz": 1.63}, "Al2": {"Vzz_1e21_V_per_m2": -1.06, "asymmetry": 0.75, "isotope": "27Al", "quadrupole_coupling_size_MHz": 3.76, "highest_NQR_line_MHz": 1.04}}}, "structure": {"cell": {"a": 10.151, "b": 4.198, "c": 9.739, "beta": 116.4}, "sites": [["Hf", "4i", 0.0068, 0, 0.1834], ["Hf", "4i", 0.1775, 0, 0.5946], ["Au", "4i", 0.2829, 0, 0.1629], ["Al", "4i", 0.359, 0, 0.9384], ["Al", "4i", 0.4659, 0, 0.6132]], "relaxed_in": "r²SCAN", "starting_structure": "a calculated one from the Alexandria database"}, "ground_state": {"method": "r²SCAN", "program": "dft", "energy_above_hull_meV_per_atom": 53, "magnetic_order": "none"}, "notes_on_the_results": {"notes": ["By Löwdin's projections in the DFT code, Au's d orbitals hold 9.48 electrons, and dxy + dx²−y² − (dxz + dyz)/2 − dz² is −0.03, with z along the axis of Vzz. These counts move charge from anions to cations, so they compare only between sites with like neighbours, and to about 0.03 electron. A positive imbalance makes Vzz more positive, but uneven p orbitals, which aren't counted, often outweigh it.", "The gradient at Au is less sure than the known error says. Those of linear gold(I) were 11 to 38% too small, and those of square-planar gold(III) up to 1.9 mm/s off, most of all where the measured one is near zero.", "At Hf1, Hf2, Al1 and Al2, a coarser mesh of k-points may change the gradient by up to a quarter, or by 0.04 × 10²¹ V/m² where it is small.", "The remaining notes are on the crystal's structure and ground state.", "Another structure of this formula, one from Alexandria in space group P4/mbm, lies 39 meV per atom below the crystal."]}, "run_times": {"this_property": ["r²SCAN single point with electric field gradients (10 atoms, 2,304 k-points): 96 s on 16 vCPUs (Intel Xeon).", "r²SCAN single point with electric field gradients on a coarser k-mesh as a check (10 atoms, 1,024 k-points): 2.9 min on 4 vCPUs (Intel Xeon).", "r²SCAN single point (10 atoms, 540 k-points): 19 s on 16 vCPUs (Intel Xeon).", "Together these used 42 vCPU-minutes."]}}